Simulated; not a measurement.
{"formula": "SrAl2SnS6", "space_group": "C2/c", "property": "band gap", "method": {"name": "HSE06, without phonons or spin–orbit coupling, but for the values that name the coupling", "program": "dft", "known_error": "In our tests on 150 semiconductors to which it gave 1 to 4 eV, HSE06 missed the measured gap by 0.3 eV on average, and was up to about 1 eV too narrow in ionic ones."}, "notes": ["The change that spin–orbit coupling makes to the gap is from HSE06 made self-consistent with it.", "Coordinates of k are in the reciprocal axes of the conventional cell."], "caution": "The crystal's structure or ground state is in some doubt; see the notes after the results.", "structure": {"cell": {"a": 12.603, "b": 10.926, "c": 6.844, "beta": 107.04}, "sites": [["Sr", "4e", 0, 0.1713, 0.25], ["Al", "8f", 0.2078, 0.0922, 0.7697], ["Sn", "4e", 0, 0.6014, 0.25], ["S", "8f", 0.1039, 0.4078, 0.1369], ["S", "8f", 0.1442, 0.2774, 0.6475], ["S", "8f", 0.134, 0.0401, 0.0136]], "relaxed_in": "r²SCAN+rVV10", "starting_structure": "a calculated one from the Alexandria database"}, "values": {"band_gap_eV": 1.69, "gap_type": "indirect", "valence_top_at": "zone-boundary point k = (1, 0, 0)", "conduction_bottom_at": "Γ", "least_direct_gap_eV": 1.72, "least_direct_gap_at": "Γ", "band_gap_with_spin_orbit_eV": 1.69, "gap_type_with_spin_orbit": "indirect, but nearly direct", "least_direct_gap_with_spin_orbit_eV": 1.7}, "ground_state": {"method": "r²SCAN+rVV10", "program": "dft", "energy_above_hull_meV_per_atom": 64, "band_gap_eV": 1.12, "band_gap_with_spin_orbit_eV": 1.13, "magnetic_order": "none"}, "notes_on_the_results": {"notes": ["The remaining notes are on the crystal's structure and ground state.", "The crystal's relaxation moved far from the starting structure."]}, "run_times": {"this_property": ["HSE06 single point with band energies (20 atoms, 36 k-points, bands at 5 k-points): 24 s on 32 vCPUs (AMD EPYC).", "HSE06 single point (20 atoms, 12 k-points): 9 s on 16 vCPUs (AMD EPYC).", "HSE06+SOC single point (20 atoms, 12 k-points): 76 s on 16 vCPUs (AMD EPYC).", "Together these used 35 vCPU-minutes."]}}